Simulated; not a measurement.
{"formula": "Ba2Ru7O18", "space_group": "P-1", "property": "magnetic ground state among collinear orders", "method": {"name": "r²SCAN", "program": "dft", "known_error": "On insulators without a U in our tests, it told rightly whether a magnet has a net moment or is an antiferromagnet in 124 of 135, missed measured ordered moments by 0.4 μB on average, and gave an order to 9 of 22 that really have none."}, "notes": ["The moments are spins alone, and a site's is that within a sphere whose radius is about 0.4 of its atom's shortest bond. That holds only a third to three quarters of a 4d or 5d ion's spin.", "A label such as Ru1 counts that element's sites, in the structure's order."], "caution": "Some of these results are doubtful; see the notes after them.", "structure": {"cell": {"a": 6.775, "b": 7.16, "c": 7.507, "alpha": 93.48, "beta": 94.39, "gamma": 115.28}, "sites": [["Ba", "2i", 0.3193, 0.691, 0.1255], ["Ru", "1a", 0, 0, 0], ["Ru", "2i", 0.176, 0.3841, 0.6998], ["Ru", "2i", 0.1973, 0.8772, 0.6823], ["Ru", "2i", 0.3917, 0.2775, 0.3822], ["O", "2i", 0.0849, 0.2675, 0.9146], ["O", "2i", 0.0868, 0.7688, 0.4459], ["O", "2i", 0.1, 0.1297, 0.2529], ["O", "2i", 0.0999, 0.6011, 0.7702], ["O", "2i", 0.2727, 0.9943, 0.9276], ["O", "2i", 0.2902, 0.1738, 0.612], ["O", "2i", 0.3169, 0.512, 0.4854], ["O", "2i", 0.4801, 0.5605, 0.81], ["O", "2i", 0.4927, 0.9129, 0.6673]], "relaxed_in": "r²SCAN", "starting_structure": "a calculated one from the Materials Project"}, "values": {"magnetic_order": "antiferromagnetic", "kind_of_order_is_decided_in_this_method": true, "net_moment_μB_per_formula_unit": 0.0, "site_moments_μB": {"Ru1": [0.81, -0.81], "Ru2": [1.11, -1.11], "Ru3": [0.79, -0.79], "Ru4": [1.2, -1.2], "O1": [0.1, -0.1], "O3": [0.1, -0.1], "O4": [0.17, -0.17], "O5": [0.09, -0.09], "O6": [0.09, -0.09], "O8": [0.07, -0.07], "O9": [0.13, -0.13]}, "list_of_orders": [{"order": "spins opposed in all of the Ru1–Ru3 pairs at 3.02 Å, none of the Ru2–Ru4 pairs at 3.04 Å, all at 3.11 Å, all of the Ru2–Ru3 pairs at 3.47 Å, all of the Ru3–Ru4 pairs at 3.49 Å, all of the Ru2–Ru3 pairs at 3.50 Å and all of the Ru1–Ru2 pairs at 3.51 Å", "energy_meV_per_magnetic_atom": -23}, {"order": "the ground state's order (spins opposed in all of the Ru1–Ru3 pairs at 3.02 Å, all of the Ru2–Ru4 pairs at 3.04 Å, all at 3.11 Å, none of the Ru2–Ru3 pairs at 3.47 Å, all of the Ru3–Ru4 pairs at 3.49 Å, all of the Ru2–Ru3 pairs at 3.50 Å and all of the Ru1–Ru2 pairs at 3.51 Å)", "energy_meV_per_magnetic_atom": -21}, {"order": "spins opposed in none of the Ru1–Ru3 pairs at 3.02 Å, all of the Ru2–Ru4 pairs at 3.04 Å, all at 3.11 Å, none of the Ru2–Ru3 pairs at 3.47 Å, all of the Ru3–Ru4 pairs at 3.49 Å, all of the Ru2–Ru3 pairs at 3.50 Å and all of the Ru1–Ru2 pairs at 3.51 Å", "energy_meV_per_magnetic_atom": -21}, {"order": "spins opposed in none of the Ru1–Ru3 pairs at 3.02 Å, all of the Ru2–Ru4 pairs at 3.04 Å, all at 3.11 Å, all of the Ru2–Ru3 pairs at 3.47 Å, none of the Ru3–Ru4 pairs at 3.49 Å, all of the Ru2–Ru3 pairs at 3.50 Å and all of the Ru1–Ru2 pairs at 3.51 Å", "energy_meV_per_magnetic_atom": 0}]}, "ground_state": {"method": "r²SCAN", "program": "dft", "energy_above_hull_meV_per_atom": 0}, "notes_on_the_results": {"notes": ["By their coarse meshes of k-points, the list's energies can be several meV off.", "Spins are opposed in all of the Ru2–Ru4 pairs at 3.04 Å and in all of the Ru1–Ru3 pairs at 3.08 Å. The pairs that O bridges at over 140° are Ru–O–Ru at 3.51 Å (142°), all opposed.", "This is the lowest state found from 52 collinear starts. The list's distances and energies, per Ru, are from rougher runs with fewer k-points, on the structure relaxed from parallel spins. With the two compared states relaxed and with the full k-points, this state lies 50 meV per Ru below the state that parallel spins led to. The order that is lowest in the list ends 1.2 meV per Ru above this one. Some spins of a parallel start turned over by themselves, so there is no relaxed parallel state to compare with. The list leaves out further states, from −19.2 up.", "By our own fit to the orders' energies, the couplings compete. So a non-collinear order, which this search leaves out, may be lower.", "This order ends lower than in the list, after a relaxation that shifts atoms by up to 0.07 Å.", "Without a U, the gap in r²SCAN of a compound with moments on an open d shell can be several times too narrow.", "The ground state leaves out spin–orbit coupling, which is strong on Ru, and can change or remove the moments, and with them the order and any gap."]}}